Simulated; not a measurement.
{"formula": "Sm2Te4O11", "space_group": "C2/c", "property": "Bader charges", "method": {"name": "r²SCAN, with Bader's analysis of the density", "program": "our DFT code", "known_error": "In our tests on ten compounds of lanthanides with 4f in the core, our DFT code's charge on the lanthanide was 0.03 to 0.08 e higher than VASP's, and no other element's differed by more."}, "notes": ["A Bader charge is not an oxidation state: in a salt it's usually smaller, and in an alloy it also counts how the atoms share the space.", "Our own script averages the atoms' charges, and gives any maximum of the density on a bond between two like atoms of a non-metal or metalloid to those atoms.", "The values leave out spin–orbit coupling.", "The remaining notes are on the crystal's structure and ground state.", "Sm is calculated as trivalent, with its 4f electrons held in the core, so their moment and levels are left out. Its PAW file is pslibrary's, regenerated with an added f projector that was set by agreement with VASP.", "Sm's empty 4f level may really lie below the conduction band, and narrow the gap.", "The gap in r²SCAN is usually too narrow, unless a real 4f level lies inside it.", "The ground state's values with spin–orbit coupling are our DFT code's without it, plus the changes that VASP finds in r²SCAN, since our DFT code can't add it with our PAW files that hold 4f electrons in the core."], "structure": {"cell": {"a": 12.563, "b": 5.202, "c": 16.299, "beta": 105.55}, "sites": [["Sm", "8f", 0.118, 0.2465, 0.037], ["Te", "8f", 0.1198, 0.2233, 0.6997], ["Te", "8f", 0.1304, 0.2197, 0.3736], ["O", "4e", 0, 0.6519, 0.25], ["O", "8f", 0.0245, 0.0887, 0.5982], ["O", "8f", 0.0718, 0.3831, 0.4542], ["O", "8f", 0.1462, 0.4471, 0.1694], ["O", "8f", 0.2078, 0.0418, 0.9445], ["O", "8f", 0.2525, 0.4337, 0.3733]], "relaxed_in": "r²SCAN", "starting_structure": "a measured one from the Crystallography Open Database"}, "values": {"mean_charges_e": {"Sm": 2.3, "Te": 2.35, "O": -1.27}, "mean_basin_volumes_Å3": {"Sm": 14.7, "Te": 17.9, "O": 14.2}}, "ground_state": {"method": "r²SCAN", "program": "our DFT code", "energy_above_hull_meV_per_atom": 0, "magnetic_order_without_4f_moments": "none"}, "run_times": {"this_property": ["Our DFT code, r²SCAN single point with Bader charges (34 atoms, 98 k-points): 40 s on 16 vCPUs (AMD EPYC)."]}}